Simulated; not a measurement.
{"formula": "CsBaFe2Br8", "space_group": "P1", "property": "relaxed structure and formation energy", "method": {"name": "r²SCAN+U+rVV10 (U = 2.5 eV on Fe)", "program": "dft", "known_error": "On oxides and halides with a U in our tests, it missed measured formation enthalpies by 0.03 eV per atom and volumes by 2% on average. Its competing phases and elements may have used any of our builds. Put on one zero, their energies agreed within 0.13 meV per atom in nine of ten, but about one magnetic run in fifty ended in another state."}, "notes": ["A learned potential took the relaxation's first steps, and DFT finished it. No distortion of lower symmetry was looked for, except any that an order of spins or orbitals brings, so the crystal may be unstable against one.", "The hull is built from a list of measured and predicted phases of these elements, in the same method. Most of those were relaxed by a learned potential and then loosely by DFT, which in a few left the potential's cell as it was.", "The energies of the metals with a U, and of O₂, F₂ and Cl₂, each have a shift that is fitted to measured formation enthalpies.", "A label such as Fe1 counts that element's sites, in the structure's order.", "The formation energy is relative to bcc Cs, bcc Ba, Fe's fitted energy and solid Br₂.", "Our list of phases has no other structure of this formula, so none was compared.", "Its gap is called direct or indirect in the zone of the magnetic cell, which is twice as large as the crystal's primitive cell and folds its bands.", "In our tests on five chlorides and bromides, the gap in r²SCAN with a U was up to 1.5 eV too narrow.", "r²SCAN+U+rVV10 can choose the wrong magnetic order, or give one to a crystal that really has none.", "With a U, an order of the d orbitals can distort a crystal far more than it really does."], "caution": "Some of these results are doubtful; see the notes after them.", "values": {"formation_energy_eV_per_atom": -1.378, "energy_above_hull_meV_per_atom": 66, "band_gap_eV": 0.84, "gap_is_direct": true, "least_direct_gap_eV": 0.84, "density_g_per_cm3": 3.93, "volume_Å3_per_atom": 35.98, "magnetic_order": "antiferromagnetic", "kind_of_order_is_decided_in_this_method": false, "net_moment_μB_per_formula_unit": 0.0, "dimensions_of_bonding": 3, "is_polar": true, "nearest_neighbours_Å": {"Fe–Br": 2.32, "Ba–Br": 3.14, "Cs–Br": 3.53}, "neighbours": {"Cs": "10 Br at 3.53 to 4.28 Å [1 more Br at 5.06 Å]", "Ba": "8 Br at 3.14 to 3.55 Å", "Fe1": "4 Br at 2.32 to 2.38 Å [FeBr₄ tetrahedron, angles 105 to 113°]", "Fe2": "4 Br (1 at 2.41, 1 at 2.44 and 2 at 2.49 Å) [FeBr₄ tetrahedron, angles 104 to 121°]", "Br1 and Br5": "1 Fe at 2.38 to 2.49 Å and 2 Ba at 3.27 to 3.55 Å", "Br2, Br7 and Br8": "1 Fe at 2.37 to 2.49 Å, 1 Ba at 3.14 to 3.39 Å and 1 Cs at 3.53 to 3.78 Å", "Br3 and Br6": "1 Fe at 2.32 to 2.41 Å and 3 Cs (2 at 3.63 to 3.81 and 1 at 4.11 to 4.28 Å)", "Br4": "1 Fe at 2.36 Å, 1 Ba at 3.38 Å and 1 Cs at 4.27 Å"}, "lowest_mixture_of_other_formulas": [{"formula": "Cs3Fe2Br9", "space_group": "P6_3/mmc", "share_of_atoms": 0.389, "formation_energy_eV_per_atom": -1.343}, {"formula": "BaBr2", "space_group": "Pnma", "share_of_atoms": 0.25, "formation_energy_eV_per_atom": -2.556, "structure_is_from": "the Materials Project"}, {"formula": "FeBr2", "space_group": "P-3m1", "share_of_atoms": 0.25, "formation_energy_eV_per_atom": -0.838, "structure_is_from": "the Materials Project"}, {"formula": "FeBr3", "space_group": "R-3", "share_of_atoms": 0.111, "formation_energy_eV_per_atom": -0.658, "structure_is_from": "the Materials Project"}], "energy_above_that_mixture_meV_per_atom": 66}, "structure": {"cell": {"a": 6.345, "b": 6.465, "c": 11.736, "alpha": 84.94, "beta": 85.96, "gamma": 64.27}, "sites": [["Cs", "1a", 0, 0, 0], ["Ba", "1a", 0.1083, 0.8616, 0.5348], ["Fe", "1a", 0.4021, 0.3831, 0.2754], ["Fe", "1a", 0.6124, 0.6093, 0.7717], ["Br", "1a", 0.1263, 0.3836, 0.4239], ["Br", "1a", 0.2401, 0.5691, 0.7718], ["Br", "1a", 0.2753, 0.3626, 0.0978], ["Br", "1a", 0.4341, 0.7306, 0.2887], ["Br", "1a", 0.5913, 0.8789, 0.6025], ["Br", "1a", 0.6396, 0.7046, 0.9627], ["Br", "1a", 0.7774, 0.076, 0.3011], ["Br", "1a", 0.9118, 0.237, 0.7154]], "relaxed_in": "r²SCAN+U+rVV10 (U = 2.5 eV on Fe)", "before_relaxation": {"source": "a calculated one from the Alexandria database", "space_group": "C2/m", "cell": {"a": 11.51, "b": 7.899, "c": 11.371, "beta": 97.18}, "sites": [["Cs", "2a", 0, 0, 0], ["Ba", "2c", 0, 0, 0.5], ["Fe", "4i", 0.4044, 0, 0.7263], ["Br", "4i", 0.2874, 0, 0.5358], ["Br", "4i", 0.3137, 0, 0.9008], ["Br", "8j", 0.0306, 0.254, 0.7299]]}}, "notes_on_the_results": {"notes": ["The crystal's relaxation began in space group C2/m with 12 atoms in the primitive cell, and didn't keep that symmetry.", "Through its 8 Br, Ba shares edges with 2 Fe, and corners with 4 Ba and 4 Fe. Through its 4 Br, each Fe shares an edge with 1 Ba, and corners with 2 Ba. That count leaves out Cs.", "The magnetic order is undecided, since the lowest states are too close to rank with confidence.", "Occupations of the d shells' natural orbitals, out of 1 for each spin, with U = 2.5 eV on Fe: Fe1, majority 1.00 × 5 and minority 0.28, 0.27, 0.25, 0.13, 0.11; Fe2, majority 1.00 × 5 and minority 0.99, 0.11, 0.10, 0.07, 0.05.", "The electrons with a U may settle in several states, and this is the lowest that a search found in this cell. The orbitals with a U have less symmetry than the starting structure, and the atoms were free to follow."]}, "run_times": {"relaxation_and_ground_state": ["The learned potential PET-OMat, first guess at the structure, which DFT may not use (12 atoms): 6 s on 4 vCPUs (AMD EPYC).", "r²SCAN+U+rVV10 single point, 10 runs (12 atoms): from 20 s (48 k-points, light settings) to 66 s (24 k-points, spin-polarised) on 4 vCPUs (Intel Xeon), summing to 6.8 min.", "r²SCAN+U+rVV10 single point, 48 runs (spin-polarised): from 7 s (12 atoms, 50 k-points, light settings) to 68 s (24 atoms, 18 k-points, light settings) on 16 vCPUs, summing to 18 min.", "r²SCAN+U+rVV10 search for the lowest filling of the orbitals, 3 runs (spin-polarised, light settings): from 3.2 min (12 atoms, 9 k-points) to 13 min (24 atoms, 4 k-points) on 4 vCPUs (Intel Xeon), summing to 21 min.", "r²SCAN+U+rVV10 relaxation, 18 runs (spin-polarised): from 15 s (12 atoms, 48 k-points, 2 steps) to 14 min (24 atoms, 64 k-points, 16 steps) on 16 vCPUs, summing to 43 min.", "r²SCAN+U+rVV10 single point, 2 runs (12 atoms, 48 k-points, spin-polarised, light settings): 65 s to 5.5 min each on 16 vCPUs (Intel Xeon).", "r²SCAN+U+rVV10 relaxation, with its SCF unconverged (12 atoms, 96 k-points, spin-polarised, 1 step): 9.3 min on 16 vCPUs (Intel Xeon).", "r²SCAN+U+rVV10 relaxation (12 atoms, 96 k-points, spin-polarised, 14 steps): 21 min on 32 vCPUs (Intel Xeon).", "r²SCAN+U+rVV10 single point with band energies, 2 runs (24 atoms, 64 k-points, spin-polarised): 3.4 min (bands at 100 k-points) and 4.9 min (bands at 62 k-points) on 16 vCPUs (Intel Xeon).", "Together these used 36 vCPU-hours."]}}